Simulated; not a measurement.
{"material": "amorphous SiO₂/largely crystalline HfO₂ with an oxide layer of 75% Ca and 25% Sr", "family": "dipole layers between amorphous silica and largely crystalline hafnia", "design": {"dopant": "Sr", "codopant": "Ca", "share": 75}, "added_cations_1e14_per_cm2": {"Ca": 5.44, "Sr": 1.81}, "method": "Learned potentials made this structure. NEP89 quenched the two films, and PET-MAD relaxed them, and then, with every mass set to 25 u, melted the middle of the stack at 5000 K, held it at 3200 K for 4.5 ps, cooled it to 1400 K in 9 ps and then to 100 K, and relaxed it. r²SCAN at 500 eV (PAW, Γ point, dipole correction) then relaxed it for up to 12 steps, towards 0.12 eV/Å. Atoms tagged 0 stayed where the potentials put them, and those tagged 2 moved as one body. The undoped stacks' and crystalline oxides' values were calculated beforehand in the DFT code, with the same PAW files. A threshold shift is the vacuum step of a blank, which is the same stack with a layer of HfO₂, less this stack's.", "check_against_measurements": "This method missed its check: for six elements, differences between mean shifts were 0.32 V off, where 0.25 was allowed and predicting no change gives 0.44. That supports a large change's direction, and not its size. The other quantities are unchecked. No measured shift was compared for Ca. Measured with Sr alone, in other stacks: the most negative of five caps of unknown dose (Kirsch et al., Applied Physics Letters, 2008), whose shifts were 0.25 to 0.6 V in size (Sivasubramani et al., VLSI Symposium 2007).", "limits": "There is no silicon channel, gate metal or fixed charge, and the layer was put at the interface by hand. The potentials have no explicit long-range electrostatics. PET-MAD's energies favour large dipoles more than r²SCAN's do, so it probably exaggerates differences between layers. The slab's free faces can set its gap. The melt's height is fixed by an assumed volume for each oxide, which the added thickness mostly repeats.", "note": "This is one small glass. Its step scatters from glass to glass by 0.6 to 1.2 V, depending on the layer, so only the mean of many is a prediction. A state's shares are as the DFT code divides it among the atoms, and another division would give other shares.", "zero_of_the_shifts": "The blank only adds HfO₂ to HfO₂, which should shift nothing, yet its vacuum step lies 0.26 ± 0.05 V from that of the stack with no layer, for an unknown cause. So the zero of these shifts is unsure by about that much, and those from the blank were mostly more negative than the measured ones.", "threshold_shift_of_all_cells_V": {"mean": -0.994, "standard_error": 0.088, "cells": 128, "mean_from_the_stack_with_no_layer": -0.729}, "r2SCAN": {"vacuum_step_hafnia_less_silica_eV": 1.623, "slab_gap_eV": 0.708, "highest_filled_state_shares": {"O": 0.93, "Si": 0.0, "Hf": 0.02, "Ca": 0.03, "Sr": 0.01}, "lowest_empty_state_shares": {"O": 0.47, "Si": 0.53, "Hf": 0.0, "Ca": 0.0, "Sr": 0.0}, "threshold_shift_V": -3.216, "largest_force_left_eV_per_angstrom": 0.1, "dopants": {"Ca": {"effective_coordination_number": 4.7, "oxygen_bond_angstrom": 2.332, "share_of_its_oxygens_on_Si": 0.3, "share_of_its_oxygens_on_Hf": 0.7}, "Sr": {"effective_coordination_number": 4.49, "oxygen_bond_angstrom": 2.471, "share_of_its_oxygens_on_Si": 0.3, "share_of_its_oxygens_on_Hf": 0.7}}, "Si_O_Si_bridges": 45, "oxygens_on_one_Si": 5, "O_O_bonds": 0}, "structure_from_the_learned_potentials": {"cell_angstrom": [10.5, 10.5, 29.0], "elements": "O O O Si O Si O Si O O O Si Si O Si O Si O O Si O O O Si Si O O O Si Si O Si O Si O Si O Si O Si O O Si O Si O O O O Si O O O O O O O O O O Si O Si O Si O O O O O Si O O O O O Hf O Hf Hf Hf Hf O O O O Hf O O Hf O O Hf O O Hf O O Hf O O O Hf O O O O Hf O Hf Hf O O O Hf O Hf O Hf O Hf O O Hf O O O O O O O O O O Hf Hf O Hf O Hf O O Hf O O O Ca O Ca Sr Ca O O O Ca Ca O Sr O Ca", "tags": "0001011001011100000101101101110001101010100110110100101011000011010100011111211122112121222222122211211121212212221112121112222121121121221221121111111111111111", "positions_angstrom": [[5.747, 2.725, 7.825], [1.735, 3.892, 5.857], [0.318, 4.396, 8.003], [6.24, 3.203, 9.197], [6.294, 5.914, 7.685], [4.925, 3.527, 11.875], [1.733, 3.863, 10.132], [0.259, 4.372, 6.376], [9.318, 0.576, 5.595], [7.317, 5.745, 13.142], [5.131, 6.697, 5.59], [9.691, 9.706, 10.992], [0.68, 4.981, 9.541], [0.746, 2.262, 12.044], [8.843, 1.992, 6.255], [10.344, 5.91, 5.972], [7.461, 5.685, 8.787], [9.013, 8.357, 6.235], [1.593, 8.544, 7.959], [6.621, 9.151, 11.204], [6.5, 4.325, 5.634], [8.156, 9.124, 10.725], [9.976, 9.882, 12.519], [5.953, 2.95, 6.236], [1.497, 8.028, 9.485], [5.234, 5.108, 11.762], [3.918, 0.04, 8.822], [10.103, 5.2, 10.811], [10.323, 5.236, 12.532], [4.203, 8.956, 9.18], [9.634, 3.344, 5.765], [9.035, 6.769, 6.437], [1.346, 0.962, 8.627], [1.817, 3.457, 11.707], [5.874, 2.656, 12.846], [6.416, 5.857, 6.056], [0.267, 8.669, 10.28], [2.049, 9.017, 6.476], [6.346, 0.017, 12.09], [10.226, 0.905, 8.658], [7.105, 6.221, 10.276], [4.352, 7.884, 7.928], [3.193, 3.701, 6.585], [1.396, 6.416, 9.371], [6.531, 6.204, 11.855], [0.735, 9.336, 5.619], [2.97, 8.426, 10.111], [3.381, 3.118, 12.093], [9.304, 1.963, 7.824], [6.913, 1.3, 12.946], [8.743, 6.346, 8.009], [9.842, 10.011, 7.931], [9.492, 3.889, 13.057], [4.4, 3.028, 5.672], [6.245, 7.821, 12.113], [3.531, 5.275, 7.066], [5.344, 2.854, 10.394], [1.412, 4.731, 12.622], [7.236, 1.981, 5.92], [2.794, 10.474, 6.584], [9.833, 9.723, 6.331], [7.792, 6.409, 5.482], [9.801, 2.266, 12.886], [8.327, 1.793, 12.292], [3.943, 6.858, 6.692], [9.743, 0.665, 10.171], [7.516, 4.09, 9.104], [10.039, 1.608, 14.315], [2.828, 7.73, 5.878], [3.059, 2.506, 7.707], [2.815, 0.906, 7.936], [5.619, 9.056, 9.94], [2.295, 0.215, 19.125], [2.335, 2.715, 19.885], [2.233, 5.542, 19.572], [9.374, 5.53, 19.723], [0.508, 5.581, 23.088], [2.415, 4.682, 16.206], [9.347, 4.055, 18.211], [0.533, 1.303, 19.295], [2.259, 8.245, 21.983], [7.507, 5.582, 23.088], [2.224, 0.78, 15.664], [9.259, 0.199, 19.435], [7.508, 6.834, 21.504], [1.971, 8.479, 15.552], [9.257, 8.245, 21.986], [3.95, 2.672, 17.804], [7.506, 4.11, 21.7], [5.754, 2.994, 21.99], [0.506, 9.36, 21.7], [9.256, 4.434, 23.515], [7.509, 0.329, 23.094], [7.505, 1.583, 21.512], [5.636, 0.091, 19.57], [0.507, 0.328, 23.094], [5.762, 9.682, 23.516], [2.257, 4.432, 23.518], [2.361, 4.129, 18.172], [9.25, 2.72, 19.768], [7.51, 9.362, 21.697], [5.812, 7.708, 19.549], [7.762, 6.701, 19.335], [8.156, 7.514, 17.589], [5.752, 1.626, 23.467], [4.402, 5.283, 18.257], [2.256, 6.874, 23.456], [0.533, 6.763, 19.374], [5.757, 6.877, 23.458], [4.006, 5.581, 23.086], [5.822, 3.761, 17.94], [4.004, 4.108, 21.698], [9.255, 9.68, 23.518], [9.259, 1.624, 23.467], [2.251, 9.736, 17.077], [9.278, 9.399, 15.8], [5.64, 9.056, 17.759], [2.255, 1.622, 23.469], [9.367, 9.2, 17.872], [5.755, 4.436, 23.512], [3.984, 1.298, 19.35], [0.692, 2.842, 17.96], [0.422, 5.353, 17.805], [2.255, 2.991, 21.993], [0.507, 6.833, 21.503], [4.008, 6.834, 21.503], [2.26, 9.679, 23.514], [5.716, 4.121, 15.956], [9.26, 6.875, 23.46], [5.733, 2.73, 19.839], [4.282, 10.497, 17.324], [0.507, 1.581, 21.511], [2.201, 8.007, 19.968], [5.817, 8.04, 16.085], [9.255, 2.993, 21.992], [3.8, 6.885, 19.417], [4.004, 1.582, 21.511], [5.76, 8.245, 21.984], [9.293, 8.069, 19.846], [4.009, 0.329, 23.094], [4.012, 9.361, 21.7], [7.372, 4.958, 18.353], [7.399, 1.114, 19.381], [0.507, 4.108, 21.701], [3.708, 8.004, 17.779], [7.264, 2.278, 17.744], [8.496, 1.109, 16.097], [0.334, 0.215, 17.483], [0.576, 9.958, 14.436], [7.794, 7.929, 14.742], [7.6, 4.066, 14.684], [7.413, 10.15, 17.747], [9.163, 3.584, 16.237], [6.891, 1.116, 14.521], [0.899, 2.735, 15.731], [4.352, 6.229, 16.133], [10.114, 6.419, 13.557], [4.461, 1.684, 15.587], [0.599, 8.068, 17.81], [0.831, 6.589, 15.876]]}, "structure_after_r2SCAN": {"cell_angstrom": [10.5, 10.5, 29.0], "elements": "O O O Si O Si O Si O O O Si Si O Si O Si O O Si O O O Si Si O O O Si Si O Si O Si O Si O Si O Si O O Si O Si O O O O Si O O O O O O O O O O Si O Si O Si O O O O O Si O O O O O Hf O Hf Hf Hf Hf O O O O Hf O O Hf O O Hf O O Hf O O Hf O O O Hf O O O O Hf O Hf Hf O O O Hf O Hf O Hf O Hf O O Hf O O O O O O O O O O Hf Hf O Hf O Hf O O Hf O O O Ca O Ca Sr Ca O O O Ca Ca O Sr O Ca", "tags": "0001011001011100000101101101110001101010100110110100101011000011010100011111211122112121222222122211211121212212221112121112222121121121221221121111111111111111", "positions_angstrom": [[5.747, 2.725, 7.825], [1.735, 3.892, 5.857], [0.318, 4.396, 8.003], [6.25, 3.201, 9.194], [6.294, 5.914, 7.685], [4.98, 3.524, 11.866], [1.891, 3.904, 10.032], [0.259, 4.372, 6.376], [9.318, 0.576, 5.595], [7.478, 5.725, 13.002], [5.131, 6.697, 5.59], [9.669, 9.613, 10.936], [0.782, 4.984, 9.494], [0.822, 2.26, 11.78], [8.843, 1.992, 6.255], [10.344, 5.91, 5.972], [7.461, 5.685, 8.787], [9.013, 8.357, 6.235], [1.593, 8.544, 7.959], [6.65, 9.117, 11.15], [6.5, 4.325, 5.634], [8.156, 9.042, 10.581], [9.913, 9.729, 12.464], [5.953, 2.95, 6.236], [1.528, 8.003, 9.476], [5.274, 5.11, 11.76], [3.918, 0.04, 8.822], [10.19, 5.211, 10.703], [10.408, 5.215, 12.419], [4.211, 8.957, 9.183], [9.634, 3.344, 5.765], [9.035, 6.769, 6.437], [1.346, 0.962, 8.627], [1.916, 3.448, 11.599], [5.97, 2.603, 12.724], [6.416, 5.857, 6.056], [0.26, 8.591, 10.225], [2.049, 9.017, 6.476], [6.426, 0.029, 11.943], [10.226, 0.905, 8.658], [7.095, 6.247, 10.233], [4.352, 7.884, 7.928], [3.193, 3.701, 6.585], [1.511, 6.402, 9.284], [6.573, 6.207, 11.826], [0.735, 9.336, 5.619], [2.978, 8.435, 10.111], [3.443, 3.09, 12.069], [9.304, 1.963, 7.824], [7.051, 1.283, 12.801], [8.743, 6.346, 8.009], [9.842, 10.011, 7.931], [9.584, 3.858, 12.855], [4.4, 3.028, 5.672], [6.25, 7.81, 12.059], [3.531, 5.275, 7.066], [5.285, 2.904, 10.336], [1.493, 4.708, 12.511], [7.236, 1.981, 5.92], [2.794, 10.474, 6.584], [9.833, 9.723, 6.331], [7.792, 6.409, 5.482], [9.908, 2.247, 12.677], [8.425, 1.79, 12.082], [3.943, 6.858, 6.692], [9.762, 0.599, 10.153], [7.516, 4.09, 9.104], [10.254, 1.567, 14.054], [2.828, 7.73, 5.878], [3.059, 2.506, 7.707], [2.815, 0.906, 7.936], [5.636, 9.037, 9.889], [2.662, 0.156, 18.785], [2.696, 2.662, 19.517], [2.614, 5.487, 19.244], [9.738, 5.48, 19.371], [0.887, 5.523, 22.722], [2.77, 4.586, 15.852], [9.724, 4.022, 17.897], [0.901, 1.253, 18.957], [2.638, 8.187, 21.617], [7.886, 5.524, 22.722], [2.517, 0.733, 15.303], [9.625, 0.154, 19.095], [7.887, 6.776, 21.138], [2.301, 8.436, 15.176], [9.636, 8.187, 21.62], [4.308, 2.617, 17.481], [7.884, 4.052, 21.334], [6.133, 2.936, 21.624], [0.885, 9.302, 21.334], [9.635, 4.376, 23.149], [7.888, 0.271, 22.728], [7.884, 1.525, 21.146], [5.984, 0.028, 19.201], [0.886, 0.27, 22.728], [6.141, 9.624, 23.15], [2.636, 4.373, 23.152], [2.723, 4.07, 17.851], [9.613, 2.661, 19.407], [7.889, 9.304, 21.331], [6.195, 7.649, 19.148], [8.141, 6.652, 18.955], [8.664, 7.376, 17.178], [6.131, 1.568, 23.101], [4.761, 5.219, 17.935], [2.634, 6.816, 23.09], [0.922, 6.712, 19.035], [6.136, 6.818, 23.092], [4.385, 5.523, 22.72], [6.171, 3.7, 17.638], [4.383, 4.05, 21.332], [9.634, 9.622, 23.152], [9.638, 1.566, 23.101], [2.602, 9.653, 16.742], [9.648, 9.385, 15.51], [5.958, 9.025, 17.432], [2.633, 1.563, 23.103], [9.767, 9.15, 17.57], [6.133, 4.378, 23.146], [4.333, 1.232, 19.018], [1.046, 2.787, 17.61], [0.83, 5.3, 17.487], [2.634, 2.933, 21.627], [0.886, 6.775, 21.137], [4.386, 6.776, 21.137], [2.638, 9.621, 23.148], [5.975, 4.072, 15.654], [9.638, 6.816, 23.094], [6.108, 2.663, 19.479], [4.609, 10.446, 16.949], [0.886, 1.523, 21.145], [2.578, 7.952, 19.598], [6.182, 7.95, 15.8], [9.634, 2.935, 21.626], [4.172, 6.83, 19.075], [4.383, 1.524, 21.145], [6.139, 8.187, 21.618], [9.665, 8.018, 19.469], [4.388, 0.27, 22.728], [4.391, 9.303, 21.334], [7.721, 4.911, 17.996], [7.758, 1.053, 19.041], [0.886, 4.05, 21.335], [4.049, 7.948, 17.42], [7.622, 2.22, 17.387], [8.803, 1.012, 15.826], [0.711, 0.15, 17.158], [0.875, 9.928, 14.177], [8.235, 7.783, 14.644], [7.877, 4.075, 14.577], [7.783, 10.044, 17.439], [9.557, 3.626, 15.911], [7.109, 1.087, 14.356], [1.222, 2.715, 15.41], [4.699, 6.177, 15.83], [10.227, 6.405, 13.426], [4.714, 1.69, 15.293], [1.022, 8.03, 17.464], [1.178, 6.548, 15.605]]}, "run_times": ["melt and quench of 2 cells with the learned potential PET-MAD, 64 runs (160 atoms): 1,913 to 5,039 s each on 4 vCPUs (AMD EPYC, Intel Xeon).", "r²SCAN relaxation, 128 runs (160 atoms): 140 to 830 s each on 16 vCPUs (AMD EPYC, Intel Xeon).", "HSE06 single point, 4 runs (160 atoms): 437 to 638 s each on 16 vCPUs (AMD EPYC)."]}